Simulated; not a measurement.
{"formula": "Ba6Mg23", "space_group": "Fm-3m", "property": "relaxed structure and formation energy", "method": {"name": "r²SCAN", "program": "dft", "known_error": "On alloys and other crystals with few anions or none in our tests, it missed measured formation enthalpies by 0.05 eV per atom and volumes by 1.5% on average. Its competing phases and elements may have used one too. Put on one zero, their energies agreed within 0.13 meV per atom in nine of ten, but about one magnetic run in fifty ended in another state."}, "notes": ["A learned potential took the relaxation's first steps, and DFT finished it. No distortion of lower symmetry was looked for, except any that an order of spins or orbitals brings, so the crystal may be unstable against one.", "The hull is built from a list of measured and predicted phases of these elements, in the same method. Most of those were relaxed by a learned potential and then loosely by DFT, which in a few left the potential's cell as it was.", "The states at the Fermi level are averaged over about 0.1 eV.", "A label such as Mg1 counts that element's sites, in the structure's order.", "The formation energy is relative to bcc Ba and hcp Mg.", "Our list of phases has no other structure of this formula, so none was compared."], "caution": "Some of these results are doubtful; see the notes after them.", "structure": {"cell": {"a": 15.213}, "sites": [["Ba", "24e", 0.2888, 0, 0], ["Mg", "4a", 0, 0, 0], ["Mg", "24d", 0, 0.25, 0.25], ["Mg", "32f", 0.1234, 0.1234, 0.1234], ["Mg", "32f", 0.3223, 0.3223, 0.3223]], "relaxed_in": "r²SCAN", "before_relaxation": {"source": "a calculated one from the Materials Project", "space_group": "Fm-3m", "cell": {"a": 15.194}, "sites": [["Ba", "24e", 0.2892, 0, 0], ["Mg", "4a", 0, 0, 0], ["Mg", "24d", 0, 0.25, 0.25], ["Mg", "32f", 0.123, 0.123, 0.123], ["Mg", "32f", 0.3225, 0.3225, 0.3225]]}}, "values": {"formation_energy_eV_per_atom": -0.084, "energy_above_hull_meV_per_atom": 0, "cohesive_energy_eV_per_atom": 1.86, "band_gap_eV": 0.0, "states_at_fermi_level_per_eV_per_atom": 0.63, "unenhanced_sommerfeld_coefficient_mJ_per_K2_per_mol_of_atoms": 1.48, "density_g_per_cm3": 2.61, "volume_Å3_per_atom": 30.35, "magnetic_order": "ferromagnetic", "kind_of_order_is_decided_in_this_method": true, "net_moment_μB_per_formula_unit": 0.88, "dimensions_of_bonding": 3, "is_polar": false, "nearest_neighbours_Å": {"Mg–Mg": 3.11, "Ba–Mg": 3.66}, "neighbours": {"Ba": "12 Mg (4 at 3.66, 4 at 3.85 and 4 at 3.86 Å) and 4 Ba at 4.54 Å [1 more Mg at 4.39 Å]", "Mg1": "8 Mg at 3.25 Å [cube]", "Mg2": "8 Mg (4 at 3.12 and 4 at 3.31 Å) and 4 Ba at 3.85 Å [icosahedron]", "Mg3": "7 Mg (3 at 3.24, 1 at 3.25 and 3 at 3.31 Å) and 3 Ba at 3.66 Å", "Mg4": "9 Mg (3 at 3.11, 3 at 3.12 and 3 at 3.24 Å) and 3 Ba at 3.86 Å [icosahedron]"}, "lowest_mixture_of_other_formulas": [{"formula": "Ba2Mg17", "space_group": "R-3m", "share_of_atoms": 0.554, "formation_energy_eV_per_atom": -0.068, "structure_is_from": "the Materials Project"}, {"formula": "BaMg2", "space_group": "P6_3/mmc", "share_of_atoms": 0.446, "formation_energy_eV_per_atom": -0.097, "structure_is_from": "the Materials Project"}], "energy_above_that_mixture_meV_per_atom": -3}, "notes_on_the_results": {"notes": ["The relaxed crystal is itself among the listed phases, one from the Materials Project, and the Materials Project or the COD lists a sample in its space group.", "DFT often gives a metal weak moments that the real one lacks, so this one's may not be real."]}, "run_times": {"relaxation_and_ground_state": ["r²SCAN single point, 2 runs (29 atoms): 20 s (4×4×4 k-mesh, light settings) and 29 s (16 k-points, spin-polarised) on 4 vCPUs (AMD EPYC).", "r²SCAN single point, 11 runs: from 7 s (29 atoms, 5×5×5 k-mesh) to 52 s (29 atoms, 4×4×4 k-mesh, spin-polarised, light settings) on 16 vCPUs (AMD EPYC), summing to 5.3 min.", "r²SCAN relaxation, 3 runs (29 atoms, 4×4×4 k-mesh): from 16 s (4 steps) to 72 s (spin-polarised, 5 steps) on 16 vCPUs (AMD EPYC), summing to 2.5 min.", "r²SCAN single point with band energies (29 atoms, 5×5×5 k-mesh, bands at 20 k-points, spin-polarised): 34 s on 16 vCPUs (AMD EPYC).", "Together these used 2.3 vCPU-hours."]}}